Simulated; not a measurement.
{"formula": "Pd4In3Al", "space_group": "P4/mmm", "property": "Bader charges", "method": {"name": "r²SCAN, with Bader's analysis of the density", "program": "our DFT code", "known_error": "In our tests on over 100 crystals, our DFT code's and VASP's mean charges of an element differed by 0.01 e in the median, and by about 0.3 e at most, in perchlorates, where our DFT code's match a calculation with all the electrons."}, "notes": ["Sites are numbered by element in the order of the structure's list, and are given only where an element's atoms differ by 0.05 e or more.", "A Bader charge is not an oxidation state: in a salt it's usually smaller, and in an alloy it also counts how the atoms share the space.", "Our own script averages the atoms' charges, and gives any maximum of the density on a bond between two like atoms of a non-metal or metalloid to those atoms.", "Electrons between the atoms, as in an electride, count as an atom's unless the density has a maximum there."], "values": {"mean_charges_e": {"Pd": -0.9, "In": 0.59, "Al": 1.82}, "charges_of_unlike_sites_e": {"Pd1": -0.61, "Pd2": -1.18}, "mean_basin_volumes_Å3": {"Pd": 19.3, "In": 16.4, "Al": 6.8}}, "structure": {"cell": {"a": 3.144, "c": 13.467}, "sites": [["Pd", "2g", 0, 0, 0.1286], ["Pd", "2g", 0, 0, 0.3935], ["In", "1c", 0.5, 0.5, 0], ["In", "2h", 0.5, 0.5, 0.2591], ["Al", "1d", 0.5, 0.5, 0.5]], "relaxed_in": "r²SCAN", "starting_structure": "a calculated one from the Alexandria database"}, "ground_state": {"method": "r²SCAN", "program": "our DFT code", "energy_above_hull_meV_per_atom": 23, "magnetic_order": "none"}, "run_times": {"this_property": ["Our DFT code, r²SCAN single point with Bader charges (8 atoms, 676 k-points): 21 s on 4 vCPUs (AMD EPYC)."]}}